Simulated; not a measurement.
{"material": "amorphous As₂₉Ge₁₅Se₅₆", "family": "infrared chalcogenide glasses", "design": {"base": "Se", "second": "Ge", "second_percent": 15, "third": "As", "third_percent": 29, "fourth": null, "fourth_percent": 0}, "nominal_atomic_percent": {"As": 29.0, "Ge": 15.0, "Se": 56.0}, "method": "One cell of this glass, which learned potentials quenched from the melt and DFT then relaxed. One cell's values scatter about the glass's. The melts were cooled under a load, which was chosen to bring six trial glasses near their measured densities. So fast a quench leaves more disorder than a real glass has, and the composition may really crystallise or unmix. VASP then calculated the cells in r²SCAN+rVV10 at one k-point, without spin. A cell counts as relaxed if no force is over 0.15 eV/Å. A learned potential proposes how the ions follow a strain or a field, and directions in which it slides are pinned. That can leave one cell's modulus a fifth too high. The moduli are Voigt's averages, an upper bound. Neighbours are counted within 0.4 Å of the sum of their covalent radii but not across four-membered rings, and their means are over the atoms. The mean bond length averages each kind of bond's median. The formation energy is from the elements' crystals and molecules, whose runs had their own cutoff and k-meshes, with no correction. The electrons' responses are plain r²SCAN's. The spectrum is of independent electrons on a finer mesh, with the empty bands raised by HSE06's shift. Tauc's line is fitted where α is 100,000 to 400,000 per cm. The index is at 1550 nm, from that spectrum alone. The index leaves out the defects' absorption, below the Tauc gap or under 0.25 eV in r²SCAN. A nearly gapless cell's index can be a fifth from the others'.", "check_against_measurements": {"summary": "Against measurements on chalcogenide films and glasses, this method's mean error, and its root-mean-square error in a change, were: density 3% low and 4% (32 cases, and 1 with no value); Young's modulus 14% low and 20% (32 cases); index 7% high and 11% (18 cases); dielectric constant κ 4% high and 24% (8 cases, and 2 with no value); Tauc gap 22% low and 29% (27 cases). Over amorphous materials of all sorts, they were 1% high and 2% for 50 bond lengths, and 1% high and 13% for 53 coordination numbers. Between like materials the Tauc gap did no better than predicting no change. There were too few cases to judge dielectric constant κ. No formation energy or thermal conductivity was compared.", "properties": {"density": {"bar": "met", "least_change_taken_as_resolved": "10%"}, "Young's modulus": {"bar": "missed, with an error in a change of 20%, against a bar of 13% and 44% for predicting no change", "least_change_taken_as_resolved": "22%"}, "refractive index": {"bar": "missed, with an error in a change of 11%, against a bar of 3.5% and 22% for predicting no change", "least_change_taken_as_resolved": "13%"}, "mean bond length": {"bar": "missed, with an error in a change of 2.7% among films, against a bar of 2% and 22% for predicting no change", "least_change_taken_as_resolved": "4%"}, "mean coordination number": {"bar": "missed, with an error in a change of 13% (15% among films), against a bar of 10% and 69% for predicting no change", "least_change_taken_as_resolved": "17%"}}, "failed": {"Tauc gap, between like materials": "an error in a change of 29%, against a bar of 9% and 24% for predicting no change"}}, "atoms_in_the_cell": {"As": 28, "Ge": 15, "Se": 55}, "density_g_per_cm3": 4.278, "youngs_modulus_gpa": 17.033, "mean_coordination": 2.592, "mean_bond_length_angstrom": 2.415, "formation_energy_ev_per_atom": -0.106, "bulk_modulus_gpa": 12.445, "shear_modulus_gpa": 6.696, "failures": [], "structure_from_the_learned_potential": {"cubic_cell_side_angstrom": 14.415, "positions_angstrom": {"As": [[6.378, 7.032, 6.051], [11.169, 6.689, 12.608], [2.522, 1.279, 6.28], [14.221, 13.424, 6.065], [2.221, 9.609, 11.064], [7.835, 5.06, 1.033], [8.688, 6.066, 3.144], [9.028, 3.015, 13.065], [8.646, 6.735, 12.39], [5.011, 13.498, 7.55], [1.73, 6.068, 10.678], [0.785, 8.536, 3.84], [13.273, 7.316, 1.04], [5.7, 1.928, 0.011], [2.835, 11.928, 8.171], [2.508, 2.332, 12.968], [3.509, 13.208, 4.173], [11.41, 7.904, 7.994], [3.836, 12.165, 0.76], [13.278, 11.998, 4.118], [13.47, 8.648, 10.731], [11.565, 9.135, 12.231], [7.126, 12.422, 6.744], [5.685, 1.568, 7.814], [7.925, 0.246, 5.859], [5.171, 9.264, 13.694], [5.491, 10.437, 1.445], [0.872, 7.861, 12.204]], "Ge": [[6.977, 12.815, 3.087], [3.751, 0.14, 10.4], [13.309, 4.023, 12.005], [4.375, 7.374, 8.901], [6.511, 8.758, 10.6], [13.531, 3.112, 6.63], [0.071, 3.225, 0.753], [11.935, 10.903, 7.032], [1.672, 5.571, 3.213], [12.163, 1.173, 12.996], [12.645, 9.475, 14.403], [10.608, 5.146, 5.872], [12.352, 12.423, 0.796], [10.881, 1.848, 7.124], [5.103, 5.982, 3.161]], "Se": [[12.698, 2.145, 8.626], [4.659, 2.337, 5.823], [14.196, 5.041, 9.879], [0.773, 4.815, 13.579], [11.191, 13.474, 13.439], [12.22, 2.468, 0.601], [1.445, 3.42, 6.435], [4.48, 3.726, 13.456], [10.3, 10.024, 8.475], [13.335, 8.975, 6.947], [7.524, 11.655, 1.12], [6.571, 10.524, 12.184], [9.691, 14.264, 7.436], [14.274, 11.234, 0.058], [2.026, 7.702, 8.788], [3.573, 0.078, 12.717], [12.189, 1.842, 5.102], [8.849, 14.074, 3.721], [5.105, 14.24, 2.641], [9.874, 7.38, 6.139], [6.412, 11.239, 4.814], [2.341, 11.766, 2.622], [5.548, 13.104, 9.839], [5.976, 6.595, 1.06], [8.587, 7.722, 10.189], [14.152, 4.257, 2.884], [10.534, 2.046, 11.479], [2.948, 10.251, 13.733], [10.988, 6.63, 0.602], [8.102, 4.575, 11.474], [4.929, 7.065, 11.202], [14.111, 1.538, 11.776], [4.813, 7.949, 4.455], [7.023, 2.969, 1.828], [1.426, 6.674, 5.278], [3.569, 4.196, 3.004], [12.908, 12.828, 7.965], [1.526, 11.673, 6.212], [0.205, 10.785, 10.617], [10.938, 10.587, 1.26], [1.96, 7.559, 1.918], [7.36, 1.315, 12.785], [4.185, 2.312, 9.529], [12.89, 8.05, 3.288], [10.331, 4.43, 3.609], [5.612, 9.366, 8.453], [12.889, 5.39, 6.374], [9.367, 3.681, 7.282], [6.893, 5.039, 4.569], [11.086, 11.452, 4.922], [1.977, 0.66, 4.022], [5.038, 5.604, 7.469], [12.772, 13.84, 2.651], [1.747, 1.548, 0.707], [1.754, 13.688, 9.331]]}}, "structure_relaxed_by_dft": {"cubic_cell_side_angstrom": 14.298, "positions_angstrom": {"As": [[6.377, 7.212, 5.924], [11.051, 6.492, 12.446], [2.658, 1.397, 6.462], [14.119, 13.377, 6.08], [2.12, 9.679, 10.856], [7.756, 5.117, 0.869], [8.764, 6.139, 2.923], [8.972, 2.825, 13.042], [8.549, 6.543, 12.237], [4.893, 13.557, 7.529], [1.728, 6.01, 10.679], [0.575, 8.55, 3.877], [13.11, 7.06, 1.142], [5.557, 1.991, 0.029], [2.927, 11.685, 8.266], [2.502, 2.452, 12.857], [3.193, 12.917, 4.54], [11.301, 7.76, 7.953], [3.792, 12.538, 1.089], [13.202, 11.897, 4.148], [13.299, 8.483, 10.691], [11.363, 8.953, 12.181], [7.004, 12.432, 6.795], [5.958, 1.77, 7.783], [7.876, 0.269, 5.79], [4.684, 9.473, 13.287], [5.064, 10.382, 1.314], [0.911, 7.88, 12.143]], "Ge": [[6.972, 12.491, 3.078], [3.763, 0.253, 10.276], [13.091, 3.881, 11.906], [4.309, 7.21, 8.721], [6.491, 8.53, 10.445], [13.563, 3.195, 6.605], [0.029, 3.213, 0.793], [11.815, 10.794, 7.038], [1.663, 5.637, 3.134], [12.131, 1.004, 12.925], [12.443, 9.203, 0.066], [10.544, 5.078, 5.74], [12.289, 12.17, 0.852], [10.892, 1.818, 7.029], [5.094, 6.203, 3.016]], "Se": [[12.662, 2.207, 8.579], [4.783, 2.22, 5.704], [14.017, 5.034, 9.892], [0.529, 4.862, 13.491], [11.172, 13.184, 13.334], [12.122, 2.27, 0.67], [1.582, 3.58, 6.388], [4.515, 3.809, 13.207], [10.188, 9.878, 8.475], [13.224, 8.877, 6.942], [7.335, 11.144, 1.168], [6.726, 10.153, 12.141], [9.693, 14.113, 7.316], [14.167, 10.866, 0.198], [1.967, 7.287, 8.595], [3.561, 0.252, 12.635], [12.286, 1.855, 5.052], [8.766, 13.906, 3.618], [5.139, 13.946, 2.544], [9.761, 7.291, 6.063], [6.449, 11.067, 4.919], [2.16, 11.725, 2.74], [5.536, 13.055, 9.822], [6.046, 6.83, 0.94], [8.52, 7.393, 9.973], [14.06, 4.233, 2.93], [10.408, 1.778, 11.431], [3.021, 11.07, 12.706], [10.909, 6.154, 0.561], [7.936, 4.338, 11.483], [4.883, 6.852, 11.012], [14.086, 1.412, 11.739], [4.743, 8.126, 4.33], [6.873, 3.1, 1.796], [1.447, 6.696, 5.23], [3.608, 4.38, 2.751], [12.851, 12.699, 7.962], [1.624, 11.611, 6.147], [14.274, 10.702, 10.535], [10.782, 10.405, 1.344], [1.747, 7.697, 1.898], [7.279, 1.163, 12.84], [4.35, 2.432, 9.395], [12.597, 7.905, 3.347], [10.251, 4.361, 3.474], [5.536, 9.248, 8.345], [12.819, 5.424, 6.228], [9.292, 3.584, 7.104], [6.893, 5.259, 4.391], [11.0, 11.355, 4.918], [1.933, 0.649, 4.262], [5.162, 5.582, 7.22], [12.679, 13.699, 2.629], [1.858, 1.713, 0.79], [1.792, 13.402, 9.432]]}}, "run_times": ["melt and quench on a learned NEP in LAMMPS, and an anneal on PET-MAD-S 1.6, 6 runs (98 to 102 atoms): 907 to 1,122 s each on 4 vCPUs (AMD EPYC).", "r²SCAN+rVV10 relaxation in VASP, 6 runs (98 to 102 atoms): 944 to 2,457 s each on 16 vCPUs (AMD EPYC).", "r²SCAN response to a field in VASP, 4 runs (98 to 102 atoms): 825 to 2,356 s each on 16 vCPUs (AMD EPYC, Intel Xeon).", "r²SCAN+rVV10 force constants in VASP, 4 runs (98 to 102 atoms): 440 to 647 s each on 16 vCPUs (AMD EPYC).", "r²SCAN+rVV10 elastic constants in VASP, 6 runs (98 to 102 atoms): 683 to 1,342 s each on 16 vCPUs (AMD EPYC).", "HSE06 levels in VASP, 4 runs (98 to 102 atoms): 202 to 253 s each on 16 vCPUs (AMD EPYC).", "r²SCAN optical spectrum in VASP, 4 runs (98 to 102 atoms): 419 to 644 s each on 16 vCPUs (AMD EPYC, Intel Xeon)."]}